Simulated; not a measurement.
{"formula": "(NH4)2SrFe(CN)6·2H2O", "space_group": "C2/c", "property": "Bader charges", "method": {"name": "r²SCAN+rVV10, with Bader's analysis of the density", "program": "our DFT code", "known_error": "In our tests on over 100 crystals, our DFT code's and VASP's mean charges of an element differed by 0.01 e in the median, and by about 0.3 e at most, in perchlorates, where our DFT code's match a calculation with all the electrons."}, "notes": ["Sites are numbered by element in the order of the structure's list, and are given only where an element's atoms differ by 0.05 e or more.", "A Bader charge is not an oxidation state: in a salt it's usually smaller, and in an alloy it also counts how the atoms share the space.", "Our own script averages the atoms' charges, and gives any maximum of the density on a bond between two like atoms of a non-metal or metalloid to those atoms.", "The remaining notes are on the crystal's structure and ground state.", "The gap in r²SCAN+rVV10 is typically 20 to 30% too narrow, by our tests."], "structure": {"cell": {"a": 12.103, "b": 7.413, "c": 15.05, "beta": 106.61}, "sites": [["Sr", "4e", 0, 0.2341, 0.25], ["Fe", "4c", 0.25, 0.25, 0], ["C", "8f", 0.138, 0.0868, 0.935], ["C", "8f", 0.1543, 0.3198, 0.0726], ["C", "8f", 0.1876, 0.4335, 0.9145], ["O", "8f", 0.1913, 0.0635, 0.2538], ["N", "8f", 0.0675, 0.0159, 0.3953], ["N", "8f", 0.0984, 0.3685, 0.1201], ["N", "8f", 0.1107, 0.2423, 0.5738], ["N", "8f", 0.1549, 0.449, 0.3614], ["H", "8f", 0.0594, 0.1545, 0.5976], ["H", "8f", 0.0891, 0.2274, 0.5032], ["H", "8f", 0.0969, 0.3739, 0.5907], ["H", "8f", 0.1959, 0.2077, 0.6021], ["H", "8f", 0.2292, 0.0254, 0.7994], ["H", "8f", 0.237, 0.0644, 0.2104]], "relaxed_in": "r²SCAN+rVV10", "starting_structure": "a measured one from the Crystallography Open Database"}, "values": {"mean_charges_e": {"Sr": 1.71, "Fe": 1.04, "C": 0.82, "O": -1.23, "N": -1.45, "H": 0.53}, "charges_of_unlike_sites_e": {"N1": -1.55, "N2": -1.54, "N3": -1.17, "N4": -1.56, "H1": 0.5, "H2": 0.49, "H3": 0.51, "H4": 0.49, "H5": 0.6, "H6": 0.61}, "mean_basin_volumes_Å3": {"Sr": 17.2, "Fe": 7.8, "C": 10.3, "O": 19.0, "N": 19.2, "H": 2.6}}, "ground_state": {"method": "r²SCAN+rVV10", "program": "our DFT code", "energy_above_hull_meV_per_atom": 127, "magnetic_order": "none"}, "notes_on_the_results": {"notes": ["The basins leave out 4% of the cell, where the density is under 0.001 electrons per bohr³."]}, "run_times": {"this_property": ["Our DFT code, r²SCAN+rVV10 single point with Bader charges (60 atoms, 60 k-points): 38 s on 16 vCPUs (AMD EPYC)."]}}